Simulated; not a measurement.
{"material": "amorphous Ti₀.₆Zn₀.₄O₁.₃₇N₀.₁₅ on GaN", "family": "amorphous insulators on GaN and silicon carbide", "design": {"channel": "GaN", "host": "Ti", "guest": "Zn", "share": 0.4, "nitrogen": 0.1}, "what": "one cell of amorphous Ti₀.₆Zn₀.₄O₁.₃₇N₀.₁₅", "formula": "Ti27Zn18N6O63", "method": "Quenched from the melt with the learned potential PET-MAD, which also gave the vibrations, and relaxed with its cell in r²SCAN (our DFT code). The gap with vibrations is from one snapshot, so its difference from the gap at rest is noisy. A gap is at Γ. It passes over one filled level for every 20 anions, and up to as many empty ones that are spread over fewer than ten atoms. The optical permittivity is from r²SCAN in VASP.", "check_against_measurements": {"summary": "Barriers for holes were compared with 18 photoemission values from three groups, mostly of simple oxides on GaN. A change of insulator within one group's values was 0.63 eV off, against 1.03 eV for predicting no change, but among the metal oxides alone it was hardly better than predicting no change. Barriers for electrons failed the same check (1.6 eV off, no better than no change), and oxynitrides, the interface's own dipole and the other properties are unchecked.", "properties": {"barrier for holes": {"bar": "missed, with an error in a change of 0.63 eV, where 0.5 was allowed and predicting no change gives 1.03", "least_change_taken_as_resolved": "0.65 eV"}}, "failed": {"barrier for electrons": "an error in a change of 1.63 eV, against a bar of 0.50 and 1.60 for predicting no change"}}, "known_limit": "Against 12 measured cases on GaN and SiC, ten of this method's conduction edges were within about 0.8 eV, as often high as low. MgO's was about 3 eV too low, and that of an oxide of Al and Ti 1.5 eV too high. So a change in the barrier for electrons between insulators was no better than predicting none.", "caveats": ["By our own rule, a cell is partly crystallised if its cations' strongest Bragg peak is over half a perfect crystal's. Glassy ones have 0.15 to 0.4 of it, and some lie between.", "The hybrid's gaps of these glasses can miss those of real films by about 2 eV either way. Silica's is 9.9 eV against a measured 8.9 (Afanas'ev and Stesmans, 2000), and MgO's barriers on GaN are 2.3 eV for holes and 0.1 for electrons, against a measured 1.2 and 2.8 (Supardan and colleagues, 2019)."], "quench_ps": 15.3, "partly_crystallised": false, "density_g_cm3": 4.005, "optical_permittivity_zz": 4.567, "gap_ev": {"r2scan": 2.985, "hse06": 4.142, "dielectric_dependent_pbe0": 4.619, "dielectric_dependent_pbe0_with_vibrations": 4.417}, "cations": {"Ti": {"anions_around": 5.148, "median_bond_angstrom": 1.923}, "Zn": {"anions_around": 4.056, "median_bond_angstrom": 1.982}}, "largest_force_left_ev_angstrom": 0.055, "structure_from_learned_potential": {"lattice_angstrom": [[11.406, 0.0, 0.0], [0.0, 11.406, 0.0], [0.0, 0.0, 11.406]], "sites_fractional": [["O", 0.755, 0.0645, 0.9196], ["O", 0.6175, 0.81, 0.9866], ["O", 0.4909, 0.6374, 0.8441], ["Ti", 0.3075, 0.5131, 0.6641], ["O", 0.6824, 0.6161, 0.6714], ["Zn", 0.6631, 0.1013, 0.7769], ["Ti", 0.8686, 0.2878, 0.6825], ["O", 0.2915, 0.6604, 0.9941], ["Zn", 0.3249, 0.828, 0.5242], ["Zn", 0.1487, 0.0186, 0.8507], ["Zn", 0.4692, 0.607, 0.4214], ["O", 0.1787, 0.2466, 0.7452], ["N", 0.7544, 0.962, 0.1382], ["O", 0.9206, 0.2132, 0.8215], ["O", 0.256, 0.5, 0.1365], ["Zn", 0.7379, 0.3181, 0.994], ["Ti", 0.642, 0.1118, 0.3553], ["Zn", 0.0553, 0.5452, 0.696], ["O", 0.295, 0.3803, 0.3734], ["Zn", 0.1308, 0.1263, 0.0973], ["O", 0.9077, 0.8538, 0.2861], ["Ti", 0.2936, 0.6764, 0.1698], ["Ti", 0.5967, 0.2486, 0.5875], ["Ti", 0.8812, 0.0094, 0.232], ["O", 0.388, 0.8442, 0.9082], ["O", 0.3572, 0.4009, 0.9204], ["O", 0.1486, 0.8561, 0.9064], ["O", 0.7088, 0.2603, 0.7134], ["Ti", 0.8973, 0.261, 0.4388], ["O", 0.5561, 0.8267, 0.6881], ["O", 0.9202, 0.1812, 0.2872], ["O", 0.6976, 0.0151, 0.6295], ["Ti", 0.2461, 0.4934, 0.9604], ["O", 0.6818, 0.1976, 0.2093], ["N", 0.1663, 0.7758, 0.4779], ["O", 0.3131, 0.7867, 0.7102], ["Zn", 0.3873, 0.0913, 0.4259], ["O", 0.5479, 0.108, 0.4953], ["Ti", 0.217, 0.9289, 0.2496], ["N", 0.4207, 0.7819, 0.1506], ["O", 0.1127, 0.4072, 0.9533], ["Ti", 0.2403, 0.7427, 0.8441], ["O", 0.5759, 0.5211, 0.3194], ["O", 0.486, 0.1405, 0.287], ["O", 0.4284, 0.3226, 0.1553], ["Zn", 0.0601, 0.7757, 0.6127], ["Ti", 0.578, 0.9257, 0.537], ["Ti", 0.9725, 0.8177, 0.8594], ["Ti", 0.8403, 0.0082, 0.5471], ["O", 0.7373, 0.8293, 0.5199], ["O", 0.1766, 0.7756, 0.2076], ["O", 0.9759, 0.0416, 0.0993], ["Zn", 0.6776, 0.4232, 0.4179], ["O", 0.2541, 0.0099, 0.1184], ["Ti", 0.4877, 0.7207, 0.9887], ["Ti", 0.21, 0.3425, 0.503], ["O", 0.4341, 0.5883, 0.5954], ["O", 0.3358, 0.9449, 0.3532], ["O", 0.3263, 0.3619, 0.6406], ["Zn", 0.3885, 0.934, 0.0562], ["O", 0.0955, 0.0092, 0.3163], ["O", 0.478, 0.2006, 0.6938], ["O", 0.9661, 0.9084, 0.5535], ["O", 0.5406, 0.0029, 0.8403], ["Ti", 0.9143, 0.1073, 0.9545], ["Ti", 0.537, 0.1944, 0.1406], ["O", 0.0329, 0.5843, 0.3621], ["O", 0.5213, 0.0438, 0.0721], ["O", 0.863, 0.3951, 0.5535], ["O", 0.5834, 0.2762, 0.9945], ["O", 0.0936, 0.1542, 0.9393], ["Zn", 0.8193, 0.799, 0.1139], ["O", 0.7084, 0.2399, 0.4406], ["Ti", 0.5364, 0.6704, 0.6975], ["O", 0.2974, 0.0442, 0.7714], ["Zn", 0.8358, 0.3075, 0.197], ["N", 0.0636, 0.3019, 0.4504], ["O", 0.9689, 0.9798, 0.8508], ["Zn", 0.0344, 0.8613, 0.3998], ["O", 0.7369, 0.4436, 0.1206], ["O", 0.5329, 0.5739, 0.0669], ["O", 0.9442, 0.6263, 0.5872], ["Zn", 0.4791, 0.8444, 0.2988], ["N", 0.1829, 0.5167, 0.558], ["Ti", 0.6496, 0.5596, 0.182], ["O", 0.7208, 0.7002, 0.2096], ["O", 0.0778, 0.7112, 0.7669], ["Ti", 0.0701, 0.2962, 0.8461], ["O", 0.8427, 0.406, 0.3404], ["Ti", 0.6542, 0.9696, 0.0093], ["O", 0.2338, 0.5643, 0.8024], ["O", 0.1821, 0.2451, 0.202], ["O", 0.5651, 0.3876, 0.5405], ["O", 0.602, 0.9415, 0.3686], ["O", 0.4216, 0.9614, 0.5905], ["Ti", 0.8002, 0.7086, 0.6169], ["Ti", 0.3202, 0.1872, 0.6822], ["Zn", 0.0931, 0.1802, 0.3361], ["Ti", 0.288, 0.3623, 0.2165], ["O", 0.278, 0.1766, 0.5253], ["Ti", 0.9059, 0.5249, 0.4457], ["O", 0.7812, 0.6161, 0.4395], ["N", 0.898, 0.1642, 0.5779], ["Zn", 0.4948, 0.4175, 0.008], ["O", 0.8548, 0.7827, 0.7438], ["O", 0.3152, 0.6236, 0.3305], ["O", 0.7999, 0.0332, 0.3921], ["Zn", 0.7597, 0.7783, 0.358], ["Ti", 0.1754, 0.6228, 0.4225], ["O", 0.9147, 0.7629, 0.9881], ["O", 0.9881, 0.4013, 0.7453], ["Ti", 0.4267, 0.931, 0.7627], ["O", 0.4838, 0.7751, 0.4595], ["O", 0.8778, 0.2497, 0.039]]}, "structure_after_r2scan": {"lattice_angstrom": [[11.531, -0.154, 0.013], [-0.154, 11.106, -0.234], [0.013, -0.234, 11.537]], "sites_fractional": [["O", 0.756, 0.057, 0.9132], ["O", 0.6143, 0.8051, 0.9813], ["O", 0.4876, 0.626, 0.8377], ["Ti", 0.3047, 0.5277, 0.6639], ["O", 0.6891, 0.6129, 0.6658], ["Zn", 0.6639, 0.1009, 0.7781], ["Ti", 0.8674, 0.2888, 0.6872], ["O", 0.2955, 0.66, 0.9957], ["Zn", 0.325, 0.8355, 0.5139], ["Zn", 0.1484, 0.0219, 0.8465], ["Zn", 0.4671, 0.6058, 0.4191], ["O", 0.1716, 0.243, 0.7443], ["N", 0.7615, 0.9635, 0.1317], ["O", 0.9156, 0.2156, 0.828], ["O", 0.258, 0.4983, 0.1337], ["Zn", 0.7394, 0.3191, 0.9961], ["Ti", 0.6388, 0.1189, 0.36], ["Zn", 0.055, 0.546, 0.6927], ["O", 0.2908, 0.3769, 0.3784], ["Zn", 0.1374, 0.1219, 0.0904], ["O", 0.9086, 0.8537, 0.2835], ["Ti", 0.2969, 0.6756, 0.1705], ["Ti", 0.5924, 0.2572, 0.5969], ["Ti", 0.8875, 0.0106, 0.2275], ["O", 0.3883, 0.8419, 0.9067], ["O", 0.3447, 0.3846, 0.9203], ["O", 0.1481, 0.8603, 0.9116], ["O", 0.7075, 0.2627, 0.7188], ["Ti", 0.889, 0.2419, 0.4441], ["O", 0.5515, 0.8222, 0.6844], ["O", 0.9253, 0.1808, 0.2808], ["O", 0.6909, 0.0163, 0.6252], ["Ti", 0.2433, 0.49, 0.9602], ["O", 0.6814, 0.2008, 0.2162], ["N", 0.1668, 0.7792, 0.4764], ["O", 0.3061, 0.7842, 0.7124], ["Zn", 0.3859, 0.1055, 0.4256], ["O", 0.5415, 0.1167, 0.4982], ["Ti", 0.224, 0.9335, 0.2483], ["N", 0.4241, 0.7827, 0.1486], ["O", 0.1031, 0.4157, 0.955], ["Ti", 0.2395, 0.745, 0.8479], ["O", 0.5757, 0.5186, 0.3189], ["O", 0.4869, 0.1507, 0.2931], ["O", 0.4269, 0.3218, 0.1553], ["Zn", 0.0641, 0.779, 0.611], ["Ti", 0.5732, 0.9256, 0.5366], ["Ti", 0.9725, 0.8146, 0.8572], ["Ti", 0.8362, 0.9989, 0.545], ["O", 0.7361, 0.8277, 0.5154], ["O", 0.1806, 0.7749, 0.2096], ["O", 0.9823, 0.0379, 0.0966], ["Zn", 0.6799, 0.4324, 0.422], ["O", 0.2629, 0.0154, 0.1209], ["Ti", 0.4842, 0.7117, 0.9844], ["Ti", 0.2042, 0.3403, 0.5073], ["O", 0.4351, 0.5949, 0.5908], ["O", 0.3397, 0.9485, 0.3546], ["O", 0.3188, 0.3715, 0.6469], ["Zn", 0.391, 0.9331, 0.0547], ["O", 0.102, 0.0107, 0.3137], ["O", 0.4728, 0.2154, 0.6987], ["O", 0.9601, 0.8981, 0.5458], ["O", 0.5364, 0.0081, 0.8395], ["Ti", 0.9128, 0.1033, 0.9581], ["Ti", 0.5395, 0.1963, 0.1463], ["O", 0.0377, 0.5739, 0.3618], ["O", 0.5285, 0.0398, 0.0788], ["O", 0.8658, 0.3877, 0.5558], ["O", 0.586, 0.2711, 0.0002], ["O", 0.0902, 0.1587, 0.9405], ["Zn", 0.821, 0.7922, 0.1111], ["O", 0.709, 0.2449, 0.4499], ["Ti", 0.5442, 0.6627, 0.6968], ["O", 0.2976, 0.0468, 0.7729], ["Zn", 0.8381, 0.3086, 0.1989], ["N", 0.0585, 0.2973, 0.457], ["O", 0.9709, 0.9794, 0.848], ["Zn", 0.039, 0.8629, 0.3954], ["O", 0.7391, 0.4465, 0.1245], ["O", 0.5301, 0.5664, 0.0617], ["O", 0.9458, 0.6249, 0.5853], ["Zn", 0.4849, 0.8491, 0.2946], ["N", 0.1817, 0.5232, 0.558], ["Ti", 0.6424, 0.5571, 0.1797], ["O", 0.7167, 0.7021, 0.2076], ["O", 0.0775, 0.7138, 0.7628], ["Ti", 0.0651, 0.2969, 0.8464], ["O", 0.8441, 0.3958, 0.3453], ["Ti", 0.6582, 0.9672, 0.0091], ["O", 0.2306, 0.5641, 0.8064], ["O", 0.1819, 0.25, 0.1976], ["O", 0.5692, 0.3978, 0.546], ["O", 0.6076, 0.9488, 0.37], ["O", 0.4227, 0.9627, 0.5955], ["Ti", 0.8048, 0.7091, 0.6111], ["Ti", 0.3165, 0.1928, 0.6865], ["Zn", 0.0925, 0.1896, 0.3274], ["Ti", 0.2909, 0.3665, 0.2205], ["O", 0.2758, 0.1758, 0.5311], ["Ti", 0.9131, 0.5144, 0.447], ["O", 0.7871, 0.6075, 0.4376], ["N", 0.8967, 0.1573, 0.5871], ["Zn", 0.4842, 0.4028, 0.0012], ["O", 0.8555, 0.7864, 0.7401], ["O", 0.3165, 0.6206, 0.3283], ["O", 0.8099, 0.0481, 0.3967], ["Zn", 0.7692, 0.7679, 0.3576], ["Ti", 0.178, 0.6203, 0.4209], ["O", 0.9121, 0.7578, 0.9824], ["O", 0.9883, 0.4025, 0.7461], ["Ti", 0.4229, 0.9307, 0.7628], ["O", 0.484, 0.7804, 0.4517], ["O", 0.8732, 0.2458, 0.044]]}, "run_times": ["r²SCAN and HSE06 on the channel's crystal in our DFT code (4 atoms): 11 s on 16 vCPUs (Intel Xeon).", "melt, quench and vibrations of the glass with PET-MAD, 6 runs (114 atoms): 2,360 to 2,569 s each on 4 vCPUs (AMD EPYC).", "r²SCAN relaxation of the glass in our DFT code, 6 runs (114 atoms): 377 to 679 s each on 16 vCPUs (Intel Xeon).", "levels of the glass in our DFT code, once with HSE06 and twice with dielectric-dependent PBE0, 6 runs (114 atoms): 500 to 1,072 s each on 16 vCPUs (Intel Xeon).", "melt and quench of the insulator on the channel with PET-MAD, 10 runs (298 atoms): 1,181 to 2,015 s each on 16 vCPUs (AMD EPYC).", "r²SCAN relaxation of the stack in our DFT code, 10 runs (388 atoms): 506 to 1,009 s each on 16 vCPUs (Intel Xeon)."]}